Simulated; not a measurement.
{"formula": "Rb4Tc6S13", "space_group": "C2/c", "property": "orbital make-up of the electronic states", "method": {"name": "r²SCAN, with Löwdin's projections of the states", "program": "our DFT code", "known_error": "In our tests on 61 crystals, our DFT code and VASP agreed within 0.05 eV on a centre and 1 point on a share nine times in ten, but another choice of orbitals often changes a share by 10 to 60% of itself, and typically moves a centre by 0.1 eV, or by 0.3 for an early metal's d and 0.7 for a metal's p."}, "notes": ["Our DFT code projects the states on free atoms' orbitals, made orthogonal by Löwdin's method, and our own script averages over energy, so counts and shares are approximate.", "A shell's centre is the mean energy of the middle 80% of its filled states, over all its element's atoms, and its marks are the means around their 10% and 90% points. Its count includes its share of the bonds, so a formally empty shell has one too.", "Energies are from the valence-band top, and states are counted down to −12 eV, or −17 for Rb 4p and S 3p. A shell may have gaps between its marks, so its centre is a mean and needn't be a level. Weight in a distant band can pull a mark far out, and the centre too.", "The shares of the highest filled and the lowest empty state are means over any states that are degenerate with them. Those within 0.3 eV can differ, since a flatter band nearby can outweigh that state.", "The rest of the states lies in shells that aren't named, such as most elements' outer s, or in no orbital, as between the atoms. Most metals' empty p shells aren't projected on, so their neighbours' counts and shares take in part of that weight.", "These states are calculated without spin–orbit coupling, which would split Rb 4p.", "The remaining notes are on the crystal's structure and ground state.", "The gap in r²SCAN is typically 20 to 30% too narrow, by our tests."], "values": {"filled_shells": {"Rb 4p": {"electrons_per_atom": 6.0, "centre_eV": -11.08, "lower_mark_eV": -11.3, "upper_mark_eV": -10.8}, "Tc 4d": {"electrons_per_atom": 5.7, "centre_eV": -3.39, "lower_mark_eV": -5.8, "upper_mark_eV": -1.1}, "S 3p": {"electrons_per_atom": 4.5, "centre_eV": -3.23, "lower_mark_eV": -5.6, "upper_mark_eV": -0.8}}, "shares_within_0.3_eV_of_the_valence_band_top_percent": {"S 3p": 86, "Tc 4d": 10, "the rest": 4}, "shares_within_0.3_eV_of_the_conduction_band_bottom_percent": {"Tc 4d": 82, "S 3p": 14, "the rest": 4}, "shares_of_the_highest_filled_state_percent": {"S 3p": 82, "Tc 4d": 14, "the rest": 3}, "shares_of_the_lowest_empty_state_percent": {"Tc 4d": 97, "S 3p": 2, "the rest": 1}}, "structure": {"cell": {"a": 9.772, "b": 16.83, "c": 14.064, "beta": 99.21}, "sites": [["Rb", "8f", 0.2314, 0.0301, 0.3395], ["Rb", "8f", 0.2354, 0.359, 0.3815], ["Tc", "8f", 0.1229, 0.2217, 0.0753], ["Tc", "8f", 0.1366, 0.2112, 0.8924], ["Tc", "8f", 0.1682, 0.348, 0.9805], ["S", "4e", 0, 0.8545, 0.25], ["S", "8f", 0.0489, 0.1906, 0.3218], ["S", "8f", 0.0492, 0.28, 0.5473], ["S", "8f", 0.064, 0.484, 0.9493], ["S", "8f", 0.1003, 0.0981, 0.9899], ["S", "8f", 0.1567, 0.3488, 0.1483], ["S", "8f", 0.1871, 0.3314, 0.8147]], "relaxed_in": "r²SCAN", "starting_structure": "a calculated one from the Materials Project"}, "ground_state": {"method": "r²SCAN", "program": "our DFT code", "energy_above_hull_meV_per_atom": 0, "magnetic_order": "none"}, "notes_on_the_results": {"notes": ["The highest energy at which Rb 4p holds most of the states is −10.69 eV, with no empty range between that and the next filled states."]}, "run_times": {"this_property": ["Our DFT code, r²SCAN single point with density of states (46 atoms, 3×3×3 k-mesh, 196-point k-mesh for the density of states): 4.0 min on 16 vCPUs (AMD EPYC)."]}}